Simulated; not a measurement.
{"formula": "LaN", "space_group": "Fm-3m", "property": "relaxed structure and ground state", "method": {"name": "LAK", "program": "VASP 6.6.1", "in_general": "The crystal is relaxed with density functional theory in VASP, a plane-wave PAW code, using LAK, a meta-GGA functional, with spin. DFT starts from a learned potential's guess (PET-MAD or PET-OMat) where that lies near the starting structure, and from the starting structure too where the guess goes far. A few collinear magnetic orders are tried wherever a moment survives, and the relaxation keeps the starting symmetry unless such an order lowers it. All this is at 0 K, for perfectly ordered crystals, without zero-point energy, spin–orbit coupling, a Hubbard U or long-range dispersion forces. VASP gives the energies, forces and stresses, and our own optimiser moves the atoms and the cell, with the stress corrected for the finite cutoff."}, "values": {"volume_Å3_per_atom": 19.2, "density_g_per_cm3": 6.61, "formation_energy_eV_per_atom": -1.415, "band_gap_eV": 0.49, "least_direct_gap_eV": 0.49, "magnetic_order": "none"}, "structure": {"cell": {"a": 5.355}, "sites": [["La", "4a", 0, 0, 0], ["N", "4b", 0.5, 0.5, 0.5]], "relaxed_in": "LAK", "starting_structure": "a measured one from the Crystallography Open Database", "before_relaxation": {"space_group": "Fm-3m", "cell": {"a": 5.29}, "sites": [["La", "4a", 0, 0, 0], ["N", "4b", 0.5, 0.5, 0.5]]}}, "measured": ["Measured at an unlisted temperature: a = 5.290 Å (Monatshefte für Chemie 111, 1185, 1980; COD 1537959). The relaxed volume is 3.7% larger."], "notes_on_the_results": {"notes": ["Relaxed LaN: space group Fm-3m, 2 atoms in the primitive cell, 19.20 Å³ per atom, 6.61 g/cm³", "Neighbours: La has 6 N at 2.68 Å and 12 La at 3.79 Å [LaN₆ octahedron]. N has 6 La at 2.68 Å.", "Formation energy: −1.415 eV per atom, from double hcp La (space group P6_3/mmc, antiferromagnetic in LAK, unlike the real metal) and N₂ molecules.", "Magnetism: no moments survive from a start with parallel spins.", "Band gap (LAK): 0.49 eV, direct, at X."]}, "run_times": {"this_calculation": ["VASP, LAK single point, 3 runs (2 atoms): from 31 s (5×5×5 k-mesh, spin-polarised, light settings) to 84 s (12×12×12 k-mesh) on 4 vCPUs (AMD EPYC), summing to 2.9 min.", "The learned potential PET-OMat, finite-difference Hessian to precondition DFT's relaxation (2 atoms): 8 s on 4 vCPUs (Intel Xeon).", "VASP, LAK relaxation (2 atoms, 7×7×7 k-mesh, 4 steps): 77 s on 4 vCPUs (AMD EPYC).", "VASP, LAK single point with band energies (2 atoms, 8×8×8 k-mesh, bands at 111 k-points): 2.2 min on 4 vCPUs (AMD EPYC).", "Together these used 26 vCPU-minutes."]}}